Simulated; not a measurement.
{"case": "As in place of Si at the interface of NiSi(010) on Si(001)", "method": "The results below are calculated by density functional theory, and not measured. Each follows the name of its functional. The learned potential PET-MAD relaxed 255 starting structures. From its lowest and displacements of the best, r²SCAN in our DFT code (PAW, 500 eV, Gaussian smearing of 0.1 eV) relaxed 25 to 0.02 eV/Å on a shifted 3×3 k-mesh, and gave the listed sites' values on 6×6. The slab has a dipole correction. Its two ends are held, at the distance that PET-MAD's relaxation or else the clean cell gave, unless r²SCAN's stress across it was over 0.3 GPa and so reset that. HSE06, also in our DFT code, ran on the whole cell at r²SCAN's structures. Its value is its difference from r²SCAN on 4×4, added to r²SCAN's. Taking that on 3×3 instead moves the energies and shifts that are given by up to 0.03 eV. For 3 of HSE06's sites our DFT code warned that a state with a gap or unpaired electrons might lie lower, which wasn't pursued. Band edges are the bulk crystal's in the same functional, placed in the cell by the potential at its atoms. For the lower density, only each region's lowest site, and any undistorted rival of a distorted one, were relaxed again by r²SCAN in a wider cell, with spin where they had it and values on 3×3. The meshes leave a change of under about 0.03 eV between the densities unresolved. A site has spin only where a moment is given. Nothing has spin–orbit coupling.", "check_against_measurements": "This method failed its check against measurements: r²SCAN missed 14 segregation and partition energies at silicides and germanides by 0.46 eV (root mean square), against 0.28 eV for guessing zero, though nearly all of those rest on one study each and about half weren't at equilibrium. Its shifts at the lowest site missed 22 measured changes in the effective barrier, mostly at unknown densities of dopant, by 0.26 eV, against 0.29 eV for guessing no change, and had the right sign for only 11 of the 15 that were 0.1 eV or more. No measurement tested the segregation energy from the semiconductor's interior, which site is lowest, the barriers themselves, or any value in HSE06 or at the lower density.", "numerical_checks": "In 24 cases at contacts, r²SCAN single points in VASP came within 0.08 eV of our DFT code's for one segregation energy each and any shift, and a finer k-mesh moved those by up to 0.04 eV. A longer search found no lower site for that energy but for a form of Se in Si that only a dense sheet can take. A slab thinner by a fifth moved four dopants' energies at one contact by up to 0.07 eV from the semiconductor's interior and 0.13 eV from the metal's.", "limits": "This is one ordered interface at 0 K, with one dopant atom in each cell. It has no steps, dislocations, vacancies, clusters or second phases, which can dominate a real sample, and nothing tests whether so much of the dopant would dissolve.", "interface": "Calculated figures here are r²SCAN's, unless another method is named. NiSi (MnP type, space group Pnma, with a = 5.11, b = 3.35 and c = 5.57 Å before straining) is laid with its (010) face on Si(001), and its [0 0 1] direction along the semiconductor's [1 0 0]. The semiconductor has r²SCAN's own lattice, and the contact is strained to fit it, by −2.2% along that direction and +6.6% across it. This orientation was picked because it fits a small cell, and needn't be the one in which a real film grows. The Si ends in a plane of 4 Si. The next plane has 2 Si, and the one over it 4 Ni and 4 Si. At the interface, 2 Si lie off the contact's own sites, and are counted with it. The bonds from the semiconductor to the contact, up to 1.2 times the sum of the covalent radii, are 6 Si–Ni of 2.38 to 2.42 Å and 4 Si–Si of 2.37 to 2.39 Å. The slab has 29 Å of the semiconductor under 16 Å of the contact. The contact's far face is held on the strained crystal's sites, and is bare. Hydrogen closes every bond of the semiconductor's far face. The learned potential PET-MAD searched over where each crystal ends and how the two lie, with single atoms of Ni and Si added or removed, and r²SCAN relaxed 10 of its lowest structures. The lowest of those was taken. Short anneals with that potential then found no lower arrangement of the same atoms. The search may have missed a lower structure, and kept only abrupt ones, so any mixing or further reaction of the two crystals is left out. The structure wasn't compared with a measured one.", "definitions": "The segregation energy is that of the cell with As on the lowest site found at the interface, less that with it on the lowest found in one side's interior, both in place of Si. It is negative where the dopant prefers the interface, which reaches from about 3.8 Å under the boundary to 4.1 Å over it. The boundary is the height at which Si, below, meets NiSi. The energies in sites count from that lowest site at the interface. Every cell is neutral and has one dopant, so in an interior too the dopants form a sheet. Its carriers can pass to the other side, 1 to 2 nm away, so that reference isn't a bulk crystal's at a set Fermi level. The shift is the doped cell's barrier for electrons less the clean cell's, from the electrostatic potential at the deep atoms of each side, so that it includes any band bending in the first 1 to 2 nm. The barrier for holes changes by as much the other way. A barrier lies between the Fermi level and a band edge of bulk Si, and is negative where the Fermi level is in that band. As was also tried in place of Ni or as an interstitial, with DFT only where the potential put that near the lowest. Sites that replace different atoms are compared at the chemical potentials that the crystals Si and NiSi set.", "warnings": ["Some of these results are doubtful; see the notes after them."], "dopant_density_in_1e14_per_cm2": 1.69, "segregation_energy_eV": {"from the interior of Si": {"r2SCAN": -0.59, "HSE06": -0.65}, "from the interior of NiSi": {"r2SCAN": -0.84, "HSE06": -0.81}}, "electron_barrier_shift_eV": {"r2SCAN": -0.17, "HSE06": -0.21}, "lowest_site_at_the_interface": {"relaxed_in": "r2SCAN", "place": "the first atomic layer of Si", "sort": "in place of Si", "height_over_the_boundary_A": -0.5, "neighbours": "3 Si at 2.37 to 2.43 Å and 1 Ni at 2.58 Å", "replaces_atom": 81}, "partition_energy_eV": {"inside NiSi less inside Si": {"r2SCAN": 0.24, "HSE06": 0.15}}, "barriers_eV": {"r2SCAN": {"clean": {"for electrons": 0.51, "for holes": 0.27}, "doped": {"for electrons": 0.34, "for holes": 0.44}}, "HSE06": {"clean": {"for electrons": 0.69, "for holes": 0.46}, "doped": {"for electrons": 0.48, "for holes": 0.67}}}, "at_a_lower_density_in_r2SCAN": {"dopant_density_in_1e14_per_cm2": 0.84, "segregation_energy_eV": {"from the interior of Si": -0.57, "from the interior of NiSi": -0.85}, "electron_barrier_shift_eV": -0.09, "neighbours_at_the_interface": "3 Si at 2.38 to 2.43 Å and 1 Ni at 2.59 Å"}, "sites": [{"relaxed_in": "r2SCAN", "place": "the interior of Si", "sort": "in place of Si", "height_over_the_boundary_A": -15.3, "neighbours": "4 Si at 2.44 Å", "replaces_atom": 43, "counts_as_the_interface": false, "energy_eV": {"r2SCAN": 0.59, "HSE06": 0.65}, "raises_the_upper_ends_levels_against_the_lowers_by_eV": {"r2SCAN": 0.6}}, {"relaxed_in": "r2SCAN", "place": "the seventh atomic layer of Si", "sort": "in place of Si", "height_over_the_boundary_A": -8.5, "neighbours": "4 Si at 2.43 to 2.44 Å", "replaces_atom": 57, "counts_as_the_interface": false, "energy_eV": {"r2SCAN": 0.5}, "raises_the_upper_ends_levels_against_the_lowers_by_eV": {"r2SCAN": 0.54}}, {"relaxed_in": "r2SCAN", "place": "the third atomic layer of Si", "sort": "in place of Si", "height_over_the_boundary_A": -3.1, "neighbours": "4 Si at 2.41 to 2.47 Å", "replaces_atom": 84, "counts_as_the_interface": true, "energy_eV": {"r2SCAN": 0.16, "HSE06": 0.13}, "electron_barrier_shift_eV": {"r2SCAN": -0.51, "HSE06": -0.65}}, {"relaxed_in": "r2SCAN", "place": "the second atomic layer of Si", "sort": "in place of Si", "height_over_the_boundary_A": -1.8, "neighbours": "4 Si at 2.41 to 2.49 Å", "replaces_atom": 80, "counts_as_the_interface": true, "energy_eV": {"r2SCAN": 0.04, "HSE06": 0.04}, "electron_barrier_shift_eV": {"r2SCAN": -0.34, "HSE06": -0.42}}, {"relaxed_in": "r2SCAN", "place": "the second atomic layer of Si", "sort": "in place of Si", "height_over_the_boundary_A": -1.7, "neighbours": "4 Si at 2.41 to 2.49 Å", "replaces_atom": 85, "counts_as_the_interface": true, "energy_eV": {"r2SCAN": 0.1}, "electron_barrier_shift_eV": {"r2SCAN": -0.37}}, {"relaxed_in": "r2SCAN", "place": "the first atomic layer of Si", "sort": "in place of Si", "height_over_the_boundary_A": -0.5, "neighbours": "3 Si at 2.37 to 2.43 Å and 1 Ni at 2.58 Å", "replaces_atom": 81, "counts_as_the_interface": true, "energy_eV": {"r2SCAN": 0.0, "HSE06": 0.0}, "electron_barrier_shift_eV": {"r2SCAN": -0.17, "HSE06": -0.21}}, {"relaxed_in": "r2SCAN", "place": "the first atomic layer of NiSi", "sort": "in place of Si", "height_over_the_boundary_A": 0.3, "neighbours": "4 Si at 2.34 to 2.48 Å and 1 Ni at 2.43 Å", "replaces_atom": 103, "counts_as_the_interface": true, "energy_eV": {"r2SCAN": 0.13}, "electron_barrier_shift_eV": {"r2SCAN": -0.07}}, {"relaxed_in": "r2SCAN", "place": "the interior of NiSi", "sort": "in place of Si", "height_over_the_boundary_A": 8.1, "neighbours": "6 Ni at 2.32 to 2.47 Å", "replaces_atom": 138, "counts_as_the_interface": false, "energy_eV": {"r2SCAN": 0.85}}, {"relaxed_in": "r2SCAN", "place": "the interior of NiSi", "sort": "in place of Si", "height_over_the_boundary_A": 9.7, "neighbours": "6 Ni at 2.32 to 2.47 Å", "replaces_atom": 137, "counts_as_the_interface": false, "energy_eV": {"r2SCAN": 0.84, "HSE06": 0.81}}], "change_in_an_electrons_potential_energy": {"about": "In r²SCAN, with the dopant on that lowest site: the median over the other atoms in slices of 4 Å, against the deep atoms of Si.", "height_over_the_boundary_A": [-29, -26, -22, -18, -14, -10, -6, -2, 2, 6, 10, 14, 16], "eV": [0.0, 0.0, 0.0, 0.0, 0.0, 0.0, -0.01, 0.01, 0.16, 0.16, 0.17, 0.17, 0.17]}, "structures": {"about": "Cartesian positions in Å, both relaxed in r²SCAN. The doped one has the lowest site at the interface, and began from PET-MAD's relaxed structure. Atoms count from 1.", "cell": [[7.6993, 0.0, 0.0], [0.0, 7.6993, 0.0], [0.0, 0.0, 59.3897]], "boundary_z": 36.74, "held_atoms": [1, 2, 9, 10, 17, 18, 25, 26, 33, 34, 35, 36, 37, 38, 39, 40, 147, 148, 149, 150, 151, 152, 153, 154, 171, 172, 173, 174, 175, 176, 177, 178], "clean": ["Si 3.556 3.858 7.799", "Si 3.904 5.784 9.083", "Si 5.825 1.932 10.444", "Si 5.786 3.856 11.804", "Si 0.011 0.006 13.166", "Si 0.012 1.930 14.528", "Si 1.937 5.778 15.891", "Si 1.935 0.003 17.253", "Si 3.557 0.009 7.796", "Si 3.905 1.933 9.083", "Si 5.825 5.782 10.444", "Si 5.786 0.007 11.805", "Si 0.011 3.855 13.166", "Si 0.012 5.779 14.528", "Si 1.937 1.929 15.890", "Si 1.935 3.853 17.253", "Si 7.407 3.858 7.796", "Si 0.055 5.782 9.083", "Si 1.975 1.932 10.444", "Si 1.937 3.856 11.805", "Si 3.861 0.006 13.166", "Si 3.862 1.930 14.528", "Si 5.786 5.778 15.890", "Si 5.784 0.003 17.253", "Si 7.406 0.008 7.799", "Si 0.055 1.934 9.083", "Si 1.975 5.782 10.444", "Si 1.936 0.007 11.805", "Si 3.861 3.855 13.166", "Si 3.862 5.780 14.528", "Si 5.786 1.929 15.891", "Si 5.784 3.853 17.253", "H 2.082 3.857 7.602", "H 4.118 3.859 6.424", "H 2.084 0.009 7.591", "H 4.127 0.008 6.425", "H 0.279 3.859 6.425", "H 5.935 3.858 7.588", "H 5.932 0.008 7.600", "H 0.270 0.008 6.425", "Si 3.859 3.852 18.615", "Si 3.857 5.776 19.977", "Si 5.782 1.925 21.340", "Si 5.781 3.850 22.701", "Si 0.006 -0.002 24.063", "Si 0.001 1.922 25.426", "Si 1.928 5.769 26.794", "Si 1.928 0.003 28.147", "Si 3.855 3.844 29.509", "Si 3.859 0.002 18.615", "Si 3.858 1.926 19.977", "Si 5.782 5.775 21.338", "Si 5.780 -0.001 22.702", "Si 0.005 3.848 24.064", "Si 0.007 5.772 25.425", "Si 1.929 1.922 26.781", "Si 1.926 3.838 28.152", "Si 3.848 -0.007 29.513", "Si 0.009 3.852 18.615", "Si 0.008 5.776 19.977", "Si 1.932 1.925 21.338", "Si 1.931 3.848 22.702", "Si 3.855 -0.002 24.064", "Si 3.857 1.923 25.425", "Si 5.779 5.772 26.781", "Si 5.776 7.688 28.152", "Si -0.002 3.842 29.513", "Si 0.010 0.002 18.615", "Si 0.008 1.926 19.977", "Si 1.932 5.774 21.340", "Si 1.931 0.001 22.701", "Si 3.856 3.848 24.063", "Si 3.851 5.772 25.426", "Si 5.778 1.919 26.794", "Si 5.778 3.852 28.147", "Si 0.005 -0.005 29.509", "Si 3.829 5.765 30.875", "Si 5.771 1.904 32.279", "Si 5.777 3.892 33.576", "Si 0.016 0.007 34.948", "Si 7.343 1.905 36.366", "Si 3.870 1.921 30.871", "Si 5.776 5.771 32.189", "Si 5.762 7.633 33.616", "Si 7.671 3.826 34.983", "Si 0.278 5.784 36.328", "Ni 5.711 1.511 38.063", "Ni 5.641 5.404 40.013", "Ni 7.067 2.993 39.952", "Ni 7.149 6.713 38.418", "Si 4.907 7.123 38.496", "Si 7.265 0.743 39.878", "Si 0.269 5.192 39.936", "Si 5.413 3.681 38.493", "Ni 5.702 1.501 41.604", "Ni 5.645 5.414 43.167", "Ni 7.077 2.988 43.218", "Ni 7.123 6.811 41.546", "Si 4.842 7.041 41.595", "Si 7.313 0.703 43.198", "Si 0.212 5.178 43.202", "Si 5.453 3.766 41.587", "Si 5.757 5.413 37.058", "Si 7.679 1.916 30.875", "Si 1.922 5.754 32.279", "Si 1.927 0.042 33.577", "Si 3.866 3.857 34.947", "Si 3.494 5.755 36.365", "Si 0.021 5.770 30.871", "Si 1.927 1.921 32.189", "Si 1.912 3.784 33.616", "Si 3.821 7.676 34.983", "Si 4.127 1.934 36.328", "Ni 1.861 5.361 38.063", "Ni 1.791 1.555 40.013", "Ni 3.217 6.843 39.952", "Ni 3.299 2.863 38.418", "Si 1.058 3.274 38.496", "Si 3.416 4.592 39.878", "Si 4.119 1.342 39.936", "Si 1.563 7.531 38.493", "Ni 1.852 5.351 41.604", "Ni 1.795 1.564 43.167", "Ni 3.227 6.838 43.218", "Ni 3.274 2.961 41.546", "Si 0.992 3.191 41.595", "Si 3.464 4.552 43.198", "Si 4.061 1.329 43.202", "Si 1.604 7.615 41.587", "Si 1.907 1.563 37.058", "Ni 1.836 5.368 44.813", "Ni 1.794 1.559 46.457", "Ni 3.224 6.838 46.417", "Ni 3.272 2.939 44.824", "Si 1.011 3.174 44.820", "Si 3.465 4.565 46.432", "Si 4.068 1.321 46.430", "Si 1.603 7.654 44.816", "Ni 1.843 5.353 48.039", "Ni 1.795 1.554 49.633", "Ni 3.222 6.834 49.646", "Ni 3.274 2.944 48.051", "Si 0.991 3.185 48.040", "Si 3.461 4.565 49.681", "Si 4.069 1.315 49.676", "Si 1.602 7.620 48.042", "Ni 1.846 5.352 51.273", "Ni 1.801 1.547 52.890", "Ni 3.231 6.826 52.890", "Ni 3.276 2.932 51.273", "Si 1.002 3.167 51.273", "Si 3.466 4.553 52.890", "Si 4.075 1.312 52.890", "Si 1.611 7.626 51.273", "Ni 5.685 1.518 44.813", "Ni 5.644 5.409 46.457", "Ni 7.074 2.988 46.417", "Ni 7.122 6.789 44.824", "Si 4.860 7.024 44.820", "Si 7.315 0.715 46.432", "Si 0.219 5.170 46.430", "Si 5.453 3.804 44.816", "Ni 5.693 1.503 48.039", "Ni 5.645 5.404 49.633", "Ni 7.072 2.984 49.646", "Ni 7.124 6.794 48.051", "Si 4.840 7.035 48.040", "Si 7.311 0.716 49.681", "Si 0.220 5.164 49.676", "Si 5.452 3.770 48.042", "Ni 5.695 1.502 51.273", "Ni 5.651 5.397 52.890", "Ni 7.080 2.977 52.890", "Ni 7.125 6.782 51.273", "Si 4.851 7.017 51.273", "Si 7.315 0.703 52.890", "Si 0.225 5.162 52.890", "Si 5.460 3.776 51.273"], "doped": ["Si 3.556 3.858 7.710", "Si 3.904 5.784 8.994", "Si 5.825 1.929 10.354", "Si 5.787 3.852 11.715", "Si 0.013 -0.001 13.077", "Si 0.015 1.923 14.438", "Si 1.939 5.768 15.801", "Si 1.938 -0.007 17.163", "Si 3.557 0.009 7.707", "Si 3.905 1.933 8.994", "Si 5.825 5.778 10.354", "Si 5.788 0.003 11.715", "Si 0.013 3.849 13.076", "Si 0.015 5.772 14.438", "Si 1.939 1.919 15.800", "Si 1.938 3.842 17.163", "Si 7.407 3.858 7.707", "Si 0.055 5.782 8.994", "Si 1.975 1.929 10.354", "Si 1.938 3.852 11.715", "Si 3.862 -0.001 13.076", "Si 3.864 1.922 14.438", "Si 5.789 5.768 15.800", "Si 5.788 -0.007 17.163", "Si 7.406 0.008 7.710", "Si 0.055 1.934 8.994", "Si 1.975 5.778 10.355", "Si 1.937 0.003 11.715", "Si 3.862 3.849 13.077", "Si 3.864 5.772 14.439", "Si 5.789 1.919 15.800", "Si 5.788 3.842 17.162", "H 2.082 3.857 7.513", "H 4.118 3.859 6.335", "H 2.084 0.009 7.502", "H 4.127 0.008 6.336", "H 0.279 3.859 6.336", "H 5.935 3.858 7.499", "H 5.932 0.008 7.511", "H 0.270 0.008 6.336", "Si 3.863 3.838 18.525", "Si 3.862 5.762 19.887", "Si 5.787 1.909 21.251", "Si 5.786 3.833 22.612", "Si 0.013 -0.022 23.973", "Si 0.010 1.901 25.334", "Si 1.935 5.747 26.706", "Si 1.934 -0.021 28.062", "Si 3.864 3.814 29.416", "Si 3.863 -0.011 18.525", "Si 3.863 1.912 19.887", "Si 5.787 5.758 21.249", "Si 5.786 -0.019 22.612", "Si 0.012 3.829 23.974", "Si 0.014 5.752 25.336", "Si 1.935 1.899 26.694", "Si 1.932 3.814 28.064", "Si 3.860 -0.031 29.422", "Si 0.013 3.838 18.525", "Si 0.013 5.762 19.887", "Si 1.938 1.909 21.248", "Si 1.937 3.832 22.611", "Si 3.861 -0.022 23.975", "Si 3.862 1.903 25.336", "Si 5.787 5.749 26.693", "Si 5.786 7.667 28.060", "Si 0.005 3.818 29.428", "Si 0.013 -0.011 18.525", "Si 0.012 1.912 19.888", "Si 1.938 5.758 21.249", "Si 1.937 -0.017 22.611", "Si 3.861 3.829 23.975", "Si 3.858 5.752 25.338", "Si 5.787 1.897 26.701", "Si 5.788 3.827 28.056", "Si 0.010 -0.029 29.425", "Si 3.844 5.737 30.774", "Si 5.779 1.879 32.199", "Si 5.766 3.859 33.510", "Si 0.033 -0.102 34.807", "As 7.384 1.859 36.193", "Si 3.881 1.894 30.784", "Si 5.778 5.738 32.110", "Si 5.750 7.604 33.532", "Si 7.708 3.863 34.850", "Si 0.280 5.752 36.303", "Ni 5.651 1.512 38.065", "Ni 5.636 5.415 40.018", "Ni 7.063 2.999 39.933", "Ni 7.139 6.697 38.396", "Si 4.899 7.119 38.464", "Si 7.240 0.745 39.857", "Si 0.262 5.222 39.943", "Si 5.420 3.705 38.492", "Ni 5.697 1.507 41.588", "Ni 5.643 5.421 43.157", "Ni 7.071 2.995 43.215", "Ni 7.115 6.824 41.546", "Si 4.824 7.048 41.586", "Si 7.306 0.713 43.195", "Si 0.216 5.186 43.200", "Si 5.451 3.769 41.584", "Si 5.750 5.408 37.017", "Si 7.686 1.891 30.793", "Si 1.940 5.730 32.174", "Si 1.963 0.005 33.485", "Si 3.863 3.838 34.902", "Si 3.495 5.737 36.316", "Si 0.023 5.745 30.787", "Si 1.938 1.893 32.103", "Si 1.951 3.768 33.513", "Si 3.830 7.647 34.931", "Si 4.043 1.907 36.283", "Ni 1.862 5.402 38.017", "Ni 1.787 1.561 40.037", "Ni 3.213 6.857 39.919", "Ni 3.306 2.873 38.403", "Si 1.112 3.345 38.586", "Si 3.412 4.604 39.867", "Si 4.112 1.347 39.929", "Si 1.533 7.553 38.494", "Ni 1.854 5.361 41.596", "Ni 1.793 1.569 43.150", "Ni 3.221 6.844 43.225", "Ni 3.274 2.972 41.550", "Si 0.983 3.204 41.590", "Si 3.460 4.565 43.198", "Si 4.066 1.331 43.196", "Si 1.601 7.612 41.588", "Si 1.867 1.599 37.084", "Ni 1.831 5.373 44.827", "Ni 1.793 1.565 46.455", "Ni 3.223 6.843 46.417", "Ni 3.270 2.945 44.811", "Si 1.008 3.178 44.815", "Si 3.464 4.565 46.428", "Si 4.064 1.326 46.429", "Si 1.600 7.663 44.811", "Ni 1.842 5.356 48.034", "Ni 1.795 1.556 49.633", "Ni 3.222 6.836 49.645", "Ni 3.273 2.948 48.052", "Si 0.988 3.187 48.040", "Si 3.459 4.567 49.681", "Si 4.070 1.317 49.674", "Si 1.602 7.624 48.041", "Ni 1.846 5.352 51.273", "Ni 1.801 1.547 52.890", "Ni 3.231 6.826 52.890", "Ni 3.276 2.932 51.273", "Si 1.002 3.167 51.273", "Si 3.466 4.553 52.890", "Si 4.075 1.312 52.890", "Si 1.611 7.626 51.273", "Ni 5.682 1.524 44.819", "Ni 5.641 5.414 46.456", "Ni 7.073 2.991 46.415", "Ni 7.120 6.795 44.818", "Si 4.859 7.029 44.818", "Si 7.314 0.717 46.431", "Si 0.212 5.173 46.432", "Si 5.453 3.812 44.811", "Ni 5.692 1.507 48.036", "Ni 5.645 5.405 49.633", "Ni 7.071 2.987 49.647", "Ni 7.122 6.798 48.054", "Si 4.838 7.038 48.040", "Si 7.309 0.719 49.682", "Si 0.222 5.167 49.675", "Si 5.451 3.774 48.041", "Ni 5.695 1.502 51.273", "Ni 5.651 5.397 52.890", "Ni 7.080 2.977 52.890", "Ni 7.125 6.782 51.273", "Si 4.851 7.017 51.273", "Si 7.315 0.703 52.890", "Si 0.225 5.162 52.890", "Si 5.460 3.776 51.273"]}, "notes_on_the_results": {"warnings": ["In r²SCAN a site in the second atomic layer of Si is only 0.04 eV over the interface's lowest and gives a shift of −0.34 eV, so the shift hangs on which is taken.", "In r²SCAN a site in the second atomic layer of Si is only 0.10 eV over the interface's lowest and gives a shift of −0.37 eV, so the shift hangs on which is taken.", "On some of the other sites r²SCAN's Fermi level reaches a band edge, which limits their shifts."]}, "run_times": ["r²SCAN relaxation in our DFT code, 32 runs (178 to 356 atoms): 211 to 987 s each on 16 vCPUs (AMD EPYC, Intel Xeon).", "search of the dopant's sites with the learned potential PET-MAD (178 atoms): 585 s on 16 vCPUs (Intel Xeon).", "r²SCAN single point in our DFT code, 26 runs (2 to 178 atoms): 3 to 1,587 s each on 16 vCPUs (AMD EPYC).", "run in our DFT code that needed a larger machine (178 atoms): 862 s on 16 vCPUs (AMD EPYC).", "r²SCAN single point in our DFT code, 5 runs (178 to 356 atoms): 265 to 524 s each on 32 vCPUs (AMD EPYC).", "HSE06 single point in our DFT code, 6 runs (178 atoms): 792 to 1,506 s each on 60 vCPUs (Intel Xeon).", "HSE06 single point in our DFT code, 6 runs (178 atoms): 417 to 547 s each on 32 vCPUs (AMD EPYC).", "r²SCAN band edges of a bulk crystal in our DFT code, 2 runs (2 atoms): 5 s each on 16 vCPUs (AMD EPYC).", "HSE06 band edges of a bulk crystal in our DFT code (2 atoms): 7 s on 16 vCPUs (AMD EPYC)."]}